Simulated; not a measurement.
{"formula": "La3SnC", "space_group": "Pm-3m", "property": "electric field gradients and quadrupole couplings", "method": {"name": "r²SCAN", "program": "dft", "known_error": "In our tests on 74 crystals, 83 quadrupole couplings of various elements lay typically 10% from the measured ones, and within 25% four times in five, though small ones can be far off."}, "notes": ["The gradients are for atoms at rest. Vzz is the tensor's principal value of largest size. A coupling is the size of eQVzz/h, for the isotope's tabulated quadrupole moment Q (Stone, IAEA, INDC(NDS)-0833, 2021).", "Spin–orbit coupling is left out, which can move the gradients at and beside Sn. In our tests it moved some heavy elements' by next to nothing, and Bi's in Bi₂Se₃ by over half."], "structure": {"cell": {"a": 5.223}, "sites": [["La", "3c", 0, 0.5, 0.5], ["Sn", "1a", 0, 0, 0], ["C", "1b", 0.5, 0.5, 0.5]], "relaxed_in": "r²SCAN", "starting_structure": "a calculated one from the Materials Project"}, "values": {"sites": {"La": {"Vzz_1e21_V_per_m2": -35.8, "asymmetry": 0.0, "Vzz_axis": "along ⟨100⟩ (towards a neighbouring C)", "isotope": "139La", "quadrupole_coupling_size_MHz": 178, "highest_NQR_line_MHz": 38.2}, "Sn": {"Vzz_1e21_V_per_m2": 0.0}, "C": {"Vzz_1e21_V_per_m2": 0.0}}}, "ground_state": {"method": "r²SCAN", "program": "dft", "energy_above_hull_meV_per_atom": 0, "magnetic_order": "none"}, "notes_on_the_results": {"notes": ["Among the atoms of La, Vzz lies along 3 different directions."]}, "run_times": {"this_property": ["r²SCAN single point with electric field gradients, 2 runs (5 atoms): 16 s (1,372 k-points) and 23 s (2,916 k-points) on 4 vCPUs (AMD EPYC)."]}}